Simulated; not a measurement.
{"material": "YS on 3C-SiC(001)", "family": "contacts to silicon carbide", "design": {"semiconductor": "3C-SiC", "face": "(001)", "contact": "YS"}, "name": "YS on 3C-SiC(001)", "semiconductor": "3C-SiC", "semiconductor_face": "(001)", "contact": "YS", "contact_structure": "relaxed from COD 1539528", "contact_space_group": "Fm-3m", "spin": "none, so any magnetic order is left out", "terminating_element": null, "segregated_element": null, "method": "Periodic cells of alternating semiconductor and contact, each with two interfaces and its own orientation of the contact, which takes the strain. The learned potential PET-MAD chose each cell's endings and arrangement. Our DFT code then relaxed all but the semiconductor's middle in r²SCAN (PAW, 480 eV). A barrier joins r²SCAN's Fermi level to the bulk's HSE06 band edges through the electrostatic potential in that middle, with spin–orbit coupling in the valence edge. It and the interface energy are means of the cell's two interfaces. The interface energy is against the bulk semiconductor and the strained contact, whose strain energy is the learned potential's, at the chemical potentials given, which are in the middle of any range that is left free, and against the pure element for any added atoms. That with no reservoir has each cell at the potentials that favour it least, of those that the two crystals allow. A relaxation has settled once its forces are under 0.12 eV/Å and the next step promises under 0.03 eV, or once they are under 0.35 eV/Å and two steps have gained under 0.03 eV.", "check_against_measurements": {"summary": "This method failed its comparison with measurements on such contacts. Against 8 published barriers of cleanly laid or reacted contacts on bare 6H-SiC, it was 0.39 eV off (root mean square), and 0.18 eV too high on average. Seven more, on oxygen-covered 3C-SiC, were 0.71 eV too low. Over all 15, the difference between two contacts was 0.51 eV off, which is worse than the 0.41 eV of predicting none, and had the right sign in only 12 of 23 pairs that differ by 0.2 eV or more. Most compounds, and interface energies, are unchecked. The calculated gaps are 0.11 to 0.14 eV under the measured ones in Hara's thesis (Kyoto University). So these values are this method's, and aren't known to be a real contact's.", "properties": {}}, "notes": ["with one cell, the barrier is that of the arrangement found, and another search could give a different one", "every interface is clean and at 0 K; the search lets the outer 3 to 4 Å of each crystal mix, which for a reactive metal can take up most or all of the contact, as that may be only 11 Å thick", "the search is short and can miss the lowest arrangement, and the barriers have no image lowering or band bending", "the k-mesh is shifted to leave out the zone's centre, so states at a band's very edge aren't sampled; a negative barrier means that the Fermi level lies in the band, and its size is rough", "VASP supplied the band edges' small steps from the k-mesh to the true extrema, and the spin–orbit shift"], "electron_barrier_eV": 0.61, "hole_barrier_eV": 1.61, "hse06_band_gap_eV": 2.22, "interface_energy_J_per_m2": 1.89, "interface_energy_with_no_reservoir_J_per_m2": 2.44, "values_are": "means over the cells", "cells_without_a_result": 0, "barrier_standard_error_eV": 0.27, "barrier_standard_error_is": "from the 0.27 eV by which such a contact's cells usually scatter", "chemical_potentials_against_the_elements_eV": {"Si": -0.36, "C": -0.36, "Y": -2.28, "S": -2.28}, "cells": [{"contact_face": "(100)", "contact_strains_percent": [-0.3, -0.3], "area_angstrom2": 75.8, "formula": "C72S26Si80Y25", "electron_barrier_eV": 0.61, "hole_barrier_eV": 1.61, "interface_energy_J_per_m2": 1.89, "rough_electron_barriers_at_the_semiconductors_upper_and_lower_faces_from_the_field_in_its_middle_eV": [0.68, 0.54], "k_mesh": [4, 4, 1], "largest_force_eV_per_angstrom": 0.168, "relaxation_settled": true, "thickest_mixed_layer_angstrom": 0.0, "contact_atoms": 51, "contact_atoms_over_3.6_angstrom_from_the_semiconductors": 37, "structure_from_the_learned_potential": {"lattice_angstrom": [[6.157, 6.157, 0.0], [-6.157, 6.157, 0.0], [-1.333, -3.847, 37.27]], "species": ["Y", "Y", "Y", "Y", "Y", "S", "S", "S", "S", "S", "S", "S", "S", "S", "S", "Y", "Y", "Y", "Y", "Y", "S", "Si", "Si", "Si", "Si", "Si", "Si", "Si", "Si", "C", "C", "C", "C", "C", "C", "C", "C", "Si", "Si", "Si", "Si", "Si", "Si", "Si", "Si", "C", "C", "C", "C", "C", "C", "C", "C", "Si", "Si", "Si", "Si", "Si", "Si", "Si", "Si", "C", "C", "C", "C", "C", "C", "C", "C", "Si", "Si", "Si", "Si", "Si", "Si", "Si", "Si", "C", "C", "C", "C", "C", "C", "C", "C", "Si", "Si", "Si", "Si", "Si", "Si", "Si", "Si", "C", "C", "C", "C", "C", "C", "C", "C", "Si", "Si", "Si", "Si", "Si", "Si", "Si", "Si", "C", "C", "C", "C", "C", "C", "C", "C", "Si", "Si", "Si", "Si", "Si", "Si", "Si", "Si", "C", "C", "C", "C", "C", "C", "C", "C", "Si", "Si", "Si", "Si", "Si", "Si", "Si", "Si", "C", "C", "C", "C", "C", "C", "C", "C", "Si", "Si", "Si", "Si", "Si", "Si", "Si", "Si", "C", "C", "C", "C", "C", "C", "C", "C", "Si", "Si", "Si", "Si", "Si", "Si", "Si", "Si", "Y", "Y", "Y", "Y", "Y", "S", "S", "S", "S", "S", "S", "S", "Y", "S", "Y", "Y", "Y", "Y", "S", "S", "Y", "Y", "Y", "Y", "Y", "S", "S", "S", "S", "S"], "cartesian_positions_angstrom": [[3.073, 4.612, -16.53], [-0.624, 5.845, -16.515], [0.614, 9.536, -16.497], [-4.308, 7.073, -16.489], [-1.858, 2.15, -16.487], [-3.082, 4.612, -16.33], [5.54, 5.843, -16.299], [0.608, 3.383, -16.326], [1.839, 7.071, -16.359], [-1.85, 8.31, -16.357], [3.071, 4.611, -13.798], [-1.922, 2.179, -13.76], [-4.248, 7.042, -13.761], [-0.63, 5.918, -13.753], [0.621, 9.46, -13.742], [-1.874, 8.325, -13.26], [1.856, 7.054, -13.239], [-3.082, 4.614, -13.052], [0.523, 3.562, -13.049], [5.623, 5.664, -13.043], [-0.002, 1.539, -11.415], [-1.816, 7.724, -10.422], [1.812, 7.681, -10.413], [-4.413, 4.656, -10.415], [-1.745, 4.586, -10.416], [1.815, 4.617, -10.409], [4.337, 4.632, -10.409], [-4.317, 7.713, -10.156], [4.316, 7.687, -10.153], [1.55, 9.254, -9.32], [-1.552, 6.152, -9.324], [-1.572, 9.249, -9.285], [1.572, 6.156, -9.281], [-4.588, 6.134, -9.221], [-1.572, 3.11, -9.22], [1.562, 3.121, -9.21], [4.595, 6.124, -9.206], [-0.008, 9.233, -8.244], [0.005, 6.167, -8.244], [0.0, 12.296, -8.177], [-0.001, 3.104, -8.178], [-3.049, 6.141, -8.146], [3.049, 9.26, -8.143], [-3.058, 9.259, -8.127], [3.06, 6.142, -8.124], [-0.001, 7.7, -7.128], [-0.004, 4.644, -7.1], [0.002, 10.756, -7.099], [-0.0, 1.543, -7.099], [-3.067, 7.695, -7.074], [3.065, 7.706, -7.072], [-3.079, 4.622, -7.053], [3.078, 4.62, -7.039], [-1.525, 7.697, -5.998], [1.524, 7.7, -5.997], [-4.619, 7.696, -5.994], [-1.538, 1.543, -5.994], [1.53, 10.774, -5.986], [-1.531, 4.623, -5.987], [-1.528, 10.773, -5.983], [1.527, 4.623, -5.984], [-1.535, 3.081, -4.901], [-1.534, 6.161, -4.9], [-4.622, 6.158, -4.901], [1.534, 3.079, -4.902], [1.533, 6.163, -4.9], [1.534, 9.235, -4.9], [-1.534, 9.233, -4.9], [4.622, 6.16, -4.902], [0.0, 0.0, -3.81], [0.0, 3.079, -3.81], [-3.079, 3.079, -3.81], [-3.079, 6.157, -3.81], [3.079, 3.079, -3.81], [3.079, 6.157, -3.81], [0.0, 6.157, -3.81], [0.0, 9.236, -3.81], [0.0, 1.539, -2.721], [0.0, 4.618, -2.721], [-3.079, 4.618, -2.721], [-3.079, 7.696, -2.721], [3.079, 4.618, -2.721], [3.079, 7.696, -2.721], [0.0, 7.696, -2.721], [0.0, 10.775, -2.721], [1.539, 10.775, -1.633], [1.539, 1.539, -1.633], [4.618, 7.696, -1.633], [-1.539, 4.618, -1.633], [-1.539, 7.696, -1.633], [4.618, 4.618, -1.633], [1.539, 4.618, -1.633], [1.539, 7.696, -1.633], [-4.618, 6.157, -0.544], [1.539, 3.079, -0.544], [-1.539, 3.079, -0.544], [-1.539, 6.157, -0.544], [-1.539, 9.236, -0.544], [4.618, 6.157, -0.544], [1.539, 6.157, -0.544], [1.539, 9.236, -0.544], [-3.079, 3.079, 0.544], [-3.079, 6.157, 0.544], [0.0, 0.0, 0.544], [0.0, 3.079, 0.544], [0.0, 6.157, 0.544], [0.0, 9.236, 0.544], [3.079, 3.079, 0.544], [3.079, 6.157, 0.544], [-3.079, 4.618, 1.633], [-3.079, 7.696, 1.633], [0.0, 1.539, 1.633], [0.0, 4.618, 1.633], [0.0, 7.696, 1.633], [0.0, 10.775, 1.633], [3.079, 4.618, 1.633], [3.079, 7.696, 1.633], [4.618, 7.696, 2.721], [-1.539, 4.618, 2.721], [-4.618, 4.618, 2.721], [1.539, 1.539, 2.721], [1.539, 4.618, 2.721], [1.539, 7.696, 2.721], [-1.539, 7.696, 2.721], [4.618, 4.618, 2.721], [-1.539, 3.079, 3.81], [-1.539, 6.157, 3.81], [-4.618, 6.157, 3.81], [1.539, 3.079, 3.81], [1.539, 6.157, 3.81], [1.539, 9.236, 3.81], [-1.539, 9.236, 3.81], [4.618, 6.157, 3.81], [0.004, 0.006, 4.9], [0.003, 3.073, 4.903], [-3.081, 3.072, 4.902], [-3.083, 6.156, 4.902], [3.073, 3.07, 4.898], [3.076, 6.165, 4.899], [0.003, 6.159, 4.9], [0.008, 9.227, 4.899], [3.068, 4.622, 5.962], [0.017, 10.771, 5.97], [0.001, 4.62, 5.981], [-3.087, 4.61, 5.986], [-3.087, 7.687, 6.002], [0.0, 1.54, 6.009], [0.012, 7.69, 6.008], [3.077, 7.701, 6.016], [-1.539, 10.764, 7.015], [-1.541, 4.605, 7.058], [1.541, 4.624, 7.068], [-1.539, 7.68, 7.088], [-4.621, 4.623, 7.086], [-1.536, 1.536, 7.115], [1.535, 1.542, 7.119], [1.546, 7.698, 7.121], [-1.56, 9.237, 8.102], [4.642, 6.119, 8.109], [1.528, 3.1, 8.15], [-1.542, 6.128, 8.149], [-1.539, 3.086, 8.188], [-4.607, 6.156, 8.21], [1.566, 6.163, 8.212], [1.518, 9.242, 8.212], [3.071, 3.319, 9.229], [-0.028, 12.052, 9.244], [-0.024, 5.868, 9.248], [3.188, 5.797, 9.252], [-0.1, 9.481, 9.259], [0.011, 3.344, 9.272], [-3.074, 3.388, 9.268], [-3.043, 5.961, 9.3], [1.625, 7.567, 10.842], [-1.934, 8.046, 11.511], [5.256, 5.73, 11.95], [-3.17, 4.549, 12.004], [0.544, 3.298, 12.126], [-4.478, 6.955, 12.544], [-1.96, 2.048, 12.56], [-0.769, 5.703, 12.613], [0.524, 9.499, 12.618], [3.051, 4.258, 12.635], [0.503, 3.236, 15.196], [-3.195, 4.472, 15.198], [-1.973, 2.0, 15.296], [5.429, 5.697, 15.206], [-4.416, 6.935, 15.3], [2.979, 4.454, 15.326], [-0.722, 5.706, 15.33], [0.506, 9.373, 15.334], [1.738, 6.918, 15.284], [-1.948, 8.147, 15.292], [-1.952, 8.148, 18.109], [-3.186, 4.461, 18.06], [1.742, 6.926, 18.103], [0.509, 3.225, 18.058], [5.433, 5.698, 18.071], [-1.955, 2.001, 18.036], [2.973, 4.459, 18.063], [-4.419, 6.922, 18.028], [0.506, 9.39, 18.062], [-0.722, 5.689, 18.061]]}, "structure_relaxed_in_r2scan": {"lattice_angstrom": [[6.157, 6.157, 0.0], [-6.157, 6.157, 0.0], [-1.335, -3.825, 37.323]], "species": ["Y", "Y", "Y", "Y", "Y", "S", "S", "S", "S", "S", "S", "S", "S", "S", "S", "Y", "Y", "Y", "Y", "Y", "S", "Si", "Si", "Si", "Si", "Si", "Si", "Si", "Si", "C", "C", "C", "C", "C", "C", "C", "C", "Si", "Si", "Si", "Si", "Si", "Si", "Si", "Si", "C", "C", "C", "C", "C", "C", "C", "C", "Si", "Si", "Si", "Si", "Si", "Si", "Si", "Si", "C", "C", "C", "C", "C", "C", "C", "C", "Si", "Si", "Si", "Si", "Si", "Si", "Si", "Si", "C", "C", "C", "C", "C", "C", "C", "C", "Si", "Si", "Si", "Si", "Si", "Si", "Si", "Si", "C", "C", "C", "C", "C", "C", "C", "C", "Si", "Si", "Si", "Si", "Si", "Si", "Si", "Si", "C", "C", "C", "C", "C", "C", "C", "C", "Si", "Si", "Si", "Si", "Si", "Si", "Si", "Si", "C", "C", "C", "C", "C", "C", "C", "C", "Si", "Si", "Si", "Si", "Si", "Si", "Si", "Si", "C", "C", "C", "C", "C", "C", "C", "C", "Si", "Si", "Si", "Si", "Si", "Si", "Si", "Si", "C", "C", "C", "C", "C", "C", "C", "C", "Si", "Si", "Si", "Si", "Si", "Si", "Si", "Si", "Y", "Y", "Y", "Y", "Y", "S", "S", "S", "S", "S", "S", "S", "Y", "S", "Y", "Y", "Y", "Y", "S", "S", "Y", "Y", "Y", "Y", "Y", "S", "S", "S", "S", "S"], "cartesian_positions_angstrom": [[3.077, 4.621, -16.51], [-0.623, 5.85, -16.491], [0.619, 9.544, -16.484], [-4.301, 7.078, -16.485], [-1.857, 2.16, -16.486], [-3.08, 4.619, -16.373], [5.541, 5.85, -16.325], [0.613, 3.39, -16.348], [1.839, 7.08, -16.378], [-1.842, 8.315, -16.374], [3.074, 4.619, -13.808], [-1.915, 2.191, -13.782], [-4.245, 7.05, -13.782], [-0.642, 5.91, -13.742], [0.639, 9.486, -13.737], [-1.86, 8.343, -13.216], [1.856, 7.054, -13.216], [-3.081, 4.62, -13.012], [0.538, 3.534, -13.124], [5.614, 5.707, -13.131], [-0.001, 1.539, -11.431], [-1.802, 7.706, -10.415], [1.803, 7.687, -10.414], [-4.666, 4.66, -10.413], [-1.491, 4.576, -10.413], [1.426, 4.593, -10.391], [4.732, 4.643, -10.394], [-4.334, 7.705, -10.146], [4.334, 7.687, -10.146], [1.551, 9.249, -9.317], [-1.55, 6.144, -9.318], [-1.562, 9.25, -9.293], [1.562, 6.143, -9.294], [-4.602, 6.13, -9.206], [-1.554, 3.104, -9.207], [1.536, 3.108, -9.195], [4.621, 6.126, -9.194], [-0.0, 9.22, -8.217], [0.001, 6.174, -8.217], [0.009, 12.308, -8.139], [-0.009, 3.084, -8.139], [-3.054, 6.13, -8.154], [3.055, 9.262, -8.154], [-3.064, 9.268, -8.144], [3.064, 6.125, -8.143], [-0.001, 7.697, -7.102], [-0.005, 4.639, -7.089], [0.005, 10.754, -7.088], [0.0, 1.539, -7.064], [-3.064, 7.695, -7.083], [3.065, 7.698, -7.082], [-3.08, 4.618, -7.056], [3.08, 4.618, -7.041], [-1.531, 7.695, -5.993], [1.53, 7.695, -5.994], [-4.612, 7.696, -5.988], [-1.544, 1.542, -5.988], [1.535, 10.771, -5.983], [-1.536, 4.621, -5.985], [-1.528, 10.771, -5.98], [1.529, 4.622, -5.982], [-1.538, 3.08, -4.899], [-1.537, 6.157, -4.898], [-4.619, 6.156, -4.899], [1.538, 3.078, -4.9], [1.536, 6.159, -4.898], [1.537, 9.233, -4.899], [-1.536, 9.232, -4.899], [4.619, 6.159, -4.9], [0.0, 0.0, -3.81], [0.0, 3.079, -3.81], [-3.079, 3.079, -3.81], [-3.079, 6.157, -3.81], [3.079, 3.079, -3.81], [3.079, 6.157, -3.81], [0.0, 6.157, -3.81], [0.0, 9.236, -3.81], [0.0, 1.539, -2.721], [0.0, 4.618, -2.721], [-3.079, 4.618, -2.721], [-3.079, 7.696, -2.721], [3.079, 4.618, -2.721], [3.079, 7.696, -2.721], [0.0, 7.696, -2.721], [0.0, 10.775, -2.721], [1.539, 10.775, -1.633], [1.539, 1.539, -1.633], [4.618, 7.696, -1.633], [-1.539, 4.618, -1.633], [-1.539, 7.696, -1.633], [4.618, 4.618, -1.633], [1.539, 4.618, -1.633], [1.539, 7.696, -1.633], [-4.618, 6.157, -0.544], [1.539, 3.079, -0.544], [-1.539, 3.079, -0.544], [-1.539, 6.157, -0.544], [-1.539, 9.236, -0.544], [4.618, 6.157, -0.544], [1.539, 6.157, -0.544], [1.539, 9.236, -0.544], [-3.079, 3.079, 0.544], [-3.079, 6.157, 0.544], [0.0, 0.0, 0.544], [0.0, 3.079, 0.544], [0.0, 6.157, 0.544], [0.0, 9.236, 0.544], [3.079, 3.079, 0.544], [3.079, 6.157, 0.544], [-3.079, 4.618, 1.633], [-3.079, 7.696, 1.633], [0.0, 1.539, 1.633], [0.0, 4.618, 1.633], [0.0, 7.696, 1.633], [0.0, 10.775, 1.633], [3.079, 4.618, 1.633], [3.079, 7.696, 1.633], [4.618, 7.696, 2.721], [-1.539, 4.618, 2.721], [-4.618, 4.618, 2.721], [1.539, 1.539, 2.721], [1.539, 4.618, 2.721], [1.539, 7.696, 2.721], [-1.539, 7.696, 2.721], [4.618, 4.618, 2.721], [-1.539, 3.079, 3.81], [-1.539, 6.157, 3.81], [-4.618, 6.157, 3.81], [1.539, 3.079, 3.81], [1.539, 6.157, 3.81], [1.539, 9.236, 3.81], [-1.539, 9.236, 3.81], [4.618, 6.157, 3.81], [0.003, 0.008, 4.897], [0.004, 3.075, 4.902], [-3.082, 3.075, 4.901], [-3.083, 6.156, 4.9], [3.074, 3.072, 4.899], [3.074, 6.166, 4.899], [0.002, 6.157, 4.899], [0.008, 9.228, 4.898], [3.07, 4.623, 5.966], [0.018, 10.776, 5.962], [-0.001, 4.62, 5.98], [-3.086, 4.611, 5.988], [-3.081, 7.687, 5.994], [-0.002, 1.542, 6.005], [0.01, 7.688, 5.999], [3.071, 7.704, 6.005], [-1.53, 10.765, 7.009], [-1.542, 4.605, 7.057], [1.539, 4.626, 7.067], [-1.536, 7.681, 7.079], [-4.624, 4.629, 7.08], [-1.548, 1.537, 7.101], [1.542, 1.543, 7.101], [1.54, 7.702, 7.115], [-1.562, 9.24, 8.082], [4.653, 6.121, 8.104], [1.517, 3.097, 8.145], [-1.527, 6.127, 8.15], [-1.563, 3.087, 8.191], [-4.592, 6.16, 8.202], [1.569, 6.164, 8.205], [1.497, 9.255, 8.209], [3.067, 3.281, 9.223], [-0.003, 12.19, 9.242], [-0.012, 5.938, 9.253], [3.188, 5.811, 9.241], [-0.119, 9.383, 9.262], [-0.003, 3.208, 9.266], [-3.103, 3.341, 9.281], [-3.029, 6.007, 9.31], [1.636, 7.493, 10.952], [-1.937, 8.095, 11.532], [5.264, 5.748, 11.894], [-3.17, 4.581, 11.933], [0.551, 3.316, 12.062], [-4.491, 6.97, 12.564], [-1.943, 2.082, 12.574], [-0.774, 5.73, 12.623], [0.545, 9.51, 12.615], [3.045, 4.31, 12.629], [0.503, 3.262, 15.239], [-3.187, 4.497, 15.263], [-1.967, 2.022, 15.286], [5.437, 5.723, 15.255], [-4.416, 6.958, 15.291], [2.982, 4.486, 15.3], [-0.723, 5.74, 15.312], [0.515, 9.402, 15.312], [1.744, 6.946, 15.322], [-1.95, 8.181, 15.327], [-1.952, 8.18, 18.137], [-3.186, 4.49, 18.112], [1.74, 6.953, 18.126], [0.511, 3.259, 18.106], [5.432, 5.722, 18.111], [-1.953, 2.029, 18.07], [2.974, 4.488, 18.079], [-4.419, 6.951, 18.06], [0.508, 9.417, 18.082], [-0.722, 5.718, 18.083]]}}], "notes_on_the_results": {"notes": ["the search could add or remove atoms at the chemical potentials given, as if from a reservoir, and the interface energy includes what that gained; had the two crystals been their only source, with pure elements left over, the same cells would give 2.44 J/m², or less if those elements reacted in turn"]}, "run_times": ["structure search with the learned potential PET-MAD (203 atoms): 932 s on 16 vCPUs (AMD EPYC).", "r²SCAN relaxation in our DFT code (203 atoms): 307 s on 16 vCPUs (AMD EPYC).", "r²SCAN single point in our DFT code (203 atoms): 996 s on 16 vCPUs (Intel Xeon)."]}